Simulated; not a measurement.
{"material": "La₀.₅Bi₀.₅GaO₃/KNbO₃ on KNbO₃(001)", "family": "junctions of perovskite oxides", "design": {"substrate": "KNbO3", "face": "001", "first": "La0.5Bi0.5GaO3", "second": "KNbO3"}, "junction": "La₀.₅Bi₀.₅GaO₃/KNbO₃ on KNbO₃(001)", "structure": "perovskite", "substrate": "KNbO₃", "face": "(001)", "method": {"program": "dft", "version": "0.2.0 for most permittivities and relaxations of superlattices", "settings": "PAW at 520 eV. Each layer is relaxed in r²SCAN as a strained bulk crystal. Its band edges are those of a dielectric-dependent hybrid, which is PBE0 with its share of exact exchange set once to the inverse of the layer's electronic permittivity in r²SCAN. r²SCAN adds the shifts from a finer k-mesh and from spin–orbit coupling. The potentials at the atoms of an r²SCAN superlattice line up the two layers, whose middles are held while the interfaces relax, and the barriers are the mean of its two interfaces'."}, "check_against_measurements": {"summary": "The barrier for holes was compared with five measured junctions (Schafranek et al., 2011; Treske et al., 2015; Baniecki et al., 2017; Kim et al., 2019; Hoffmann et al., 2026), which are too few for a verdict. Two of the five are photoemission values that their authors think 0.3 and 0.4 eV too small, and two more junctions were left out since laboratories disagree. Its mean error was 0.58 eV in a value, more than the measured values' mean size of 0.34 eV, and 0.43 eV in a change between two junctions, which beats predicting no change (0.73 eV) only through one of the five. Two barriers calculated as 1.1 eV were measured as 0.16 and 0.30 eV, and one calculated as −0.54 eV as 0.15 eV. HSE06, which hadn't been chosen beforehand, did better on the same five, with 0.37 eV in a value and 0.16 eV in a change. The barrier for electrons did worse than predicting no change, with a mean error of 1.2 eV on six junctions, whose values were derived from valence offsets and gaps, or from tunnelling fits that their authors call underestimates (Kim et al., 2017 and 2019; Cho et al., 2021). Alloys and the gaps are unchecked.", "properties": {"barrier for holes": {"bar": "missed, with too few cases, an error in a change of 0.43 eV, against a bar of 0.35 and 0.73 for predicting no change, and an error in a value of 0.58 eV, against a bar of 0.17", "least_change_taken_as_resolved": "0.75 eV"}}, "failed": {"barrier for electrons": "an error in a change of 0.83 eV, against a bar of 0.13 and 0.27 for predicting no change"}}, "warnings": "An alloy is one small ordered cell, the interfaces are undoped, and the atoms don't vibrate. Whether a layer could be grown, or would relax its strain, separate or take another structure, is untested. Each bulk layer keeps a centre of inversion, so a ferroelectric is calculated unpolarised. The superlattice's free planes can polarise. In five junctions with a titanate, barring their moves in the plane changed the r²SCAN line-up by up to 0.05 eV. Relaxed in the DFT code's r²SCAN, eleven alloys' lattice constants lay from 0.1% below to 0.8% above the interpolated ones, so an alloy's strains can be out by that much. Two B cations in equal amounts are in rock-salt order, whose gap may be far from a random alloy's. The layers share an AO plane at one interface and a BO₂ plane at the other, and the barriers are the mean of the two. Those planes leave no charge even where the cations' valences differ, so any electron gas is left out.", "definitions": "The barrier for electrons is the second layer's conduction edge less the first's, and that for holes is the first's valence edge less the second's. Of the four methods, the last is the result, and the only one that the check against measurements speaks of. The substrate only sets the lattice in the plane. Strain is positive under tension, against a lattice that in an alloy is interpolated linearly between calculated ones.", "barriers_from_the_first_layer_into_the_second_eV": {"r²SCAN": {"electrons": -2.351, "holes": 0.487}, "HSE06": {"electrons": -2.458, "holes": 0.627}, "dielectric-dependent hybrid": {"electrons": -2.388, "holes": 0.518}, "that hybrid with spin–orbit coupling": {"electrons": -1.735, "holes": 0.507}}, "calculated_alignment": "staggered (type II)", "layers": [{"material": "La₀.₅Bi₀.₅GaO₃", "is_an_ordered_model_of_an_alloy": true, "strains_along_the_cell_vectors_in_the_plane_percent": [2.82, 2.82], "principal_strains_in_the_plane_percent": [2.82, 2.82], "strain_along_the_growth_percent": -2.39, "mean_bonds_A": {"Ga–O": 2.014}, "mean_B_O_B_angles_degrees": {"in the plane": 156.1, "across the plane": 151.9}, "electronic_permittivity_r2scan": 5.38, "share_of_exact_exchange": 0.186, "orbitals_of_the_edges_r2scan": {"valence": {"O 2p": 0.851, "La 4f": 0.006, "Bi 6s": 0.124}, "conduction": {"O 2s": 0.172, "O 2p": 0.169, "Ga 4s": 0.559, "La 6s": 0.033, "La 5d": 0.012, "La 4f": 0.01, "Bi 6s": 0.031, "Bi 6p": 0.01}}, "gap_eV": {"r²SCAN": 3.81, "HSE06": 4.66, "dielectric-dependent hybrid": 4.804, "that hybrid with spin–orbit coupling": 4.118}, "structure_before_relaxing_A": {"symbols": ["O", "O", "O", "O", "O", "O", "O", "O", "O", "O", "O", "O", "Ga", "Ga", "Ga", "Ga", "La", "Bi", "La", "Bi"], "cell": [[5.652, 0.0, 0.0], [0.0, 5.652, 0.0], [0.0, 0.0, 7.645373]], "positions": [[1.2717, 1.5543, -0.191133], [4.0977, 1.2717, 0.191133], [1.5543, 4.3803, -0.191133], [4.3803, 4.0977, 0.191133], [0.282602, 0.0, 1.911343], [2.543398, 2.826, 1.911343], [1.2717, 1.5543, 4.013819], [4.0977, 1.2717, 3.631554], [1.5543, 4.3803, 4.013819], [4.3803, 4.0977, 3.631554], [-0.282602, 0.0, 5.73403], [3.108602, 2.826, 5.73403], [0.0, 0.0, 0.0], [2.826, 2.826, 0.0], [0.0, 0.0, 3.822687], [2.826, 2.826, 3.822687], [2.826, 0.0, 1.911343], [0.0, 2.826, 1.911343], [2.826, 0.0, 5.73403], [0.0, 2.826, 5.73403]]}, "structure_after_relaxing_A": {"symbols": ["O", "O", "O", "O", "O", "O", "O", "O", "O", "O", "O", "O", "Ga", "Ga", "Ga", "Ga", "La", "Bi", "La", "Bi"], "cell": [[5.652, 0.0, 0.0], [0.0, 5.652, 0.0], [0.0, 0.0, 7.587892]], "positions": [[1.213494, 1.616241, 7.265655], [4.04047, 1.209884, 0.305524], [1.61153, 4.442116, 7.282367], [4.438506, 4.035759, 0.322237], [0.426697, 0.172936, 1.896973], [2.344874, 2.912198, 1.896973], [1.213494, 1.616241, 4.116182], [4.04047, 1.209884, 3.488421], [1.61153, 4.442116, 4.09947], [4.438506, 4.035759, 3.471709], [5.225303, -0.172936, 5.690919], [3.307126, 2.739802, 5.690919], [0.0, -0.0, 0.0], [2.826, 2.826, 0.0], [0.0, -0.0, 3.793946], [2.826, 2.826, 3.793946], [2.861019, -0.212848, 1.896973], [-0.037115, 2.540327, 1.896973], [2.790981, 0.212848, 5.690919], [0.037115, 3.111673, 5.690919]]}}, {"material": "KNbO₃", "is_an_ordered_model_of_an_alloy": false, "strains_along_the_cell_vectors_in_the_plane_percent": [0.0, 0.0], "principal_strains_in_the_plane_percent": [0.0, 0.0], "strain_along_the_growth_percent": 0.0, "mean_bonds_A": {"Nb–O": 1.998}, "mean_B_O_B_angles_degrees": {"in the plane": 180.0, "across the plane": 180.0}, "electronic_permittivity_r2scan": 5.73, "share_of_exact_exchange": 0.174, "orbitals_of_the_edges_r2scan": {"valence": {"O 2p": 1.0}, "conduction": {"Nb 4d": 1.0}}, "gap_eV": {"r²SCAN": 1.947, "HSE06": 2.828, "dielectric-dependent hybrid": 2.934, "that hybrid with spin–orbit coupling": 2.889}, "structure_before_relaxing_A": {"symbols": ["O", "O", "O", "O", "O", "O", "O", "O", "O", "O", "O", "O", "Nb", "Nb", "Nb", "Nb", "K", "K", "K", "K"], "cell": [[5.652, 0.0, 0.0], [0.0, 5.652, 0.0], [0.0, 0.0, 7.992]], "positions": [[1.2717, 1.5543, -0.199828], [4.0977, 1.2717, 0.199828], [1.5543, 4.3803, -0.199828], [4.3803, 4.0977, 0.199828], [0.28256, 0.0, 1.998], [2.54344, 2.826, 1.998], [1.2717, 1.5543, 4.195828], [4.0977, 1.2717, 3.796172], [1.5543, 4.3803, 4.195828], [4.3803, 4.0977, 3.796172], [-0.28256, 0.0, 5.994], [3.10856, 2.826, 5.994], [0.0, 0.0, 0.0], [2.826, 2.826, 0.0], [0.0, 0.0, 3.996], [2.826, 2.826, 3.996], [2.826, 0.0, 1.998], [0.0, 2.826, 1.998], [2.826, 0.0, 5.994], [0.0, 2.826, 5.994]]}, "structure_after_relaxing_A": {"symbols": ["O", "O", "O", "O", "O", "O", "O", "O", "O", "O", "O", "O", "Nb", "Nb", "Nb", "Nb", "K", "K", "K", "K"], "cell": [[5.652, 0.0, 0.0], [0.0, 5.652, 0.0], [0.0, 0.0, 7.992261]], "positions": [[1.413109, 1.412932, 7.992041], [4.239109, 1.413068, 0.00022], [1.412891, 4.238932, 7.992041], [4.238891, 4.239068, 0.00022], [-0.000508, -0.000347, 1.998065], [2.826508, 2.825653, 1.998065], [1.413109, 1.412932, 3.99635], [4.239109, 1.413068, 3.99591], [1.412891, 4.238932, 3.99635], [4.238891, 4.239068, 3.99591], [5.652508, 0.000347, 5.994196], [2.825492, 2.826347, 5.994196], [0.0, -0.0, 0.0], [2.826, 2.826, 0.0], [0.0, -0.0, 3.99613], [2.826, 2.826, 3.99613], [2.825328, -0.000307, 1.998065], [0.000672, 2.825693, 1.998065], [2.826672, 0.000307, 5.994196], [-0.000672, 2.826307, 5.994196]]}}], "superlattice": {"thicknesses_A": {"KNbO₃": 22.0, "La₀.₅Bi₀.₅GaO₃": 24.7}, "atoms_held": [1, 3, 6, 8, 11, 14, 17, 20, 23, 26, 29, 31, 34, 36, 39, 42, 45, 48, 51, 53, 56, 59, 63, 66, 70, 73, 76, 79, 82, 85, 89, 92, 95, 98, 102, 105, 108, 111, 115, 118], "structure_before_relaxing_A": {"symbols": ["O", "O", "O", "O", "O", "O", "O", "O", "O", "O", "O", "O", "O", "O", "O", "O", "O", "O", "O", "O", "O", "O", "O", "O", "O", "O", "O", "O", "O", "O", "O", "O", "O", "Nb", "Nb", "Nb", "Nb", "Nb", "Nb", "Nb", "Nb", "Nb", "Nb", "Nb", "K", "K", "K", "K", "K", "K", "K", "K", "K", "K", "K", "O", "O", "O", "O", "O", "O", "O", "O", "O", "O", "O", "O", "O", "O", "O", "O", "O", "O", "O", "O", "O", "O", "O", "O", "O", "O", "O", "O", "O", "O", "O", "O", "O", "O", "O", "O", "O", "O", "O", "Ga", "Ga", "Ga", "Ga", "Ga", "Ga", "Ga", "Ga", "Ga", "Ga", "Ga", "Ga", "Ga", "La", "La", "La", "Bi", "Bi", "Bi", "La", "La", "La", "La", "Bi", "Bi", "Bi"], "cell": [[5.652, 0.0, 0.0], [0.0, 5.652, 0.0], [0.0, 0.0, 46.639367]], "positions": [[1.413109, 1.412932, 46.639147], [1.413109, 1.412932, 7.992041], [1.413109, 1.412932, 15.984302], [4.239109, 1.413068, 7.992481], [4.239109, 1.413068, 15.984742], [1.412891, 4.238932, 46.639147], [1.412891, 4.238932, 7.992041], [1.412891, 4.238932, 15.984302], [4.238891, 4.239068, 7.992481], [4.238891, 4.239068, 15.984742], [5.651492, 5.651653, 1.998065], [5.651492, 5.651653, 9.990326], [5.651492, 5.651653, 17.982587], [2.826508, 2.825653, 1.998065], [2.826508, 2.825653, 9.990326], [2.826508, 2.825653, 17.982587], [1.413109, 1.412932, 3.99635], [1.413109, 1.412932, 11.988611], [1.413109, 1.412932, 19.980872], [4.239109, 1.413068, 3.99591], [4.239109, 1.413068, 11.988171], [4.239109, 1.413068, 19.980432], [1.412891, 4.238932, 3.99635], [1.412891, 4.238932, 11.988611], [1.412891, 4.238932, 19.980872], [4.238891, 4.239068, 3.99591], [4.238891, 4.239068, 11.988171], [4.238891, 4.239068, 19.980432], [0.000508, 0.000347, 5.994196], [0.000508, 0.000347, 13.986457], [2.825492, 2.826347, 5.994196], [2.825492, 2.826347, 13.986457], [2.825492, 2.826347, 21.978718], [-0.0, -0.0, 0.0], [-0.0, -0.0, 7.992261], [-0.0, -0.0, 15.984522], [2.826, 2.826, 7.992261], [2.826, 2.826, 15.984522], [-0.0, -0.0, 3.99613], [-0.0, -0.0, 11.988391], [-0.0, -0.0, 19.980652], [2.826, 2.826, 3.99613], [2.826, 2.826, 11.988391], [2.826, 2.826, 19.980652], [2.825328, 5.651693, 1.998065], [2.825328, 5.651693, 9.990326], [2.825328, 5.651693, 17.982587], [0.000672, 2.825693, 1.998065], [0.000672, 2.825693, 9.990326], [0.000672, 2.825693, 17.982587], [2.826672, 0.000307, 5.994196], [2.826672, 0.000307, 13.986457], [5.651328, 2.826307, 5.994196], [5.651328, 2.826307, 13.986457], [5.651328, 2.826307, 21.978718], [1.213494, 1.616241, 23.553454], [1.213494, 1.616241, 31.141346], [1.213494, 1.616241, 38.729238], [4.04047, 1.209884, 24.181215], [4.04047, 1.209884, 31.769107], [4.04047, 1.209884, 39.356999], [4.04047, 1.209884, 0.305524], [1.61153, 4.442116, 23.570166], [1.61153, 4.442116, 31.158058], [1.61153, 4.442116, 38.74595], [4.438506, 4.035759, 24.197928], [4.438506, 4.035759, 31.78582], [4.438506, 4.035759, 39.373712], [4.438506, 4.035759, 0.322237], [0.426697, 0.172936, 25.772664], [0.426697, 0.172936, 33.360556], [0.426697, 0.172936, 40.948448], [2.344874, 2.912198, 25.772664], [2.344874, 2.912198, 33.360556], [2.344874, 2.912198, 40.948448], [1.213494, 1.616241, 27.991873], [1.213494, 1.616241, 35.579765], [1.213494, 1.616241, 43.167657], [4.04047, 1.209884, 27.364112], [4.04047, 1.209884, 34.952004], [4.04047, 1.209884, 42.539896], [1.61153, 4.442116, 27.975161], [1.61153, 4.442116, 35.563053], [1.61153, 4.442116, 43.150945], [4.438506, 4.035759, 27.3474], [4.438506, 4.035759, 34.935292], [4.438506, 4.035759, 42.523184], [5.225303, 5.479064, 21.978718], [5.225303, 5.479064, 29.56661], [5.225303, 5.479064, 37.154502], [5.225303, 5.479064, 44.742394], [3.307126, 2.739802, 29.56661], [3.307126, 2.739802, 37.154502], [3.307126, 2.739802, 44.742394], [-0.0, -0.0, 23.875691], [-0.0, -0.0, 31.463583], [-0.0, -0.0, 39.051475], [2.826, 2.826, 23.875691], [2.826, 2.826, 31.463583], [2.826, 2.826, 39.051475], [2.826, 2.826, 0.0], [-0.0, -0.0, 27.669637], [-0.0, -0.0, 35.257529], [-0.0, -0.0, 42.845421], [2.826, 2.826, 27.669637], [2.826, 2.826, 35.257529], [2.826, 2.826, 42.845421], [2.861019, 5.439152, 25.772664], [2.861019, 5.439152, 33.360556], [2.861019, 5.439152, 40.948448], [5.614885, 2.540327, 25.772664], [5.614885, 2.540327, 33.360556], [5.614885, 2.540327, 40.948448], [2.790981, 0.212848, 21.978718], [2.790981, 0.212848, 29.56661], [2.790981, 0.212848, 37.154502], [2.790981, 0.212848, 44.742394], [0.037115, 3.111673, 29.56661], [0.037115, 3.111673, 37.154502], [0.037115, 3.111673, 44.742394]]}, "structure_after_relaxing_A": {"symbols": ["O", "O", "O", "O", "O", "O", "O", "O", "O", "O", "O", "O", "O", "O", "O", "O", "O", "O", "O", "O", "O", "O", "O", "O", "O", "O", "O", "O", "O", "O", "O", "O", "O", "Nb", "Nb", "Nb", "Nb", "Nb", "Nb", "Nb", "Nb", "Nb", "Nb", "Nb", "K", "K", "K", "K", "K", "K", "K", "K", "K", "K", "K", "O", "O", "O", "O", "O", "O", "O", "O", "O", "O", "O", "O", "O", "O", "O", "O", "O", "O", "O", "O", "O", "O", "O", "O", "O", "O", "O", "O", "O", "O", "O", "O", "O", "O", "O", "O", "O", "O", "O", "Ga", "Ga", "Ga", "Ga", "Ga", "Ga", "Ga", "Ga", "Ga", "Ga", "Ga", "Ga", "Ga", "La", "La", "La", "Bi", "Bi", "Bi", "La", "La", "La", "La", "Bi", "Bi", "Bi"], "cell": [[5.652, 0.0, 0.0], [0.0, 5.652, 0.0], [0.0, 0.0, 46.639367]], "positions": [[1.438738, 1.379338, 46.460317], [1.413109, 1.412932, 7.992041], [1.409381, 1.448181, 15.973275], [4.239109, 1.413068, 7.992481], [4.238997, 1.45066, 15.99766], [1.455875, 4.291123, 46.437722], [1.412891, 4.238932, 7.992041], [1.413428, 4.273909, 15.968016], [4.238891, 4.239068, 7.992481], [4.238776, 4.274547, 15.992207], [5.715009, 5.646738, 2.012647], [5.651492, 5.651653, 9.990326], [5.689497, 5.645831, 17.975383], [2.760533, 2.830271, 2.029912], [2.826508, 2.825653, 9.990326], [2.780512, 2.835923, 17.975449], [1.374163, 1.408886, 4.027994], [1.413109, 1.412932, 11.988611], [1.453323, 1.342542, 20.05474], [4.216015, 1.409462, 3.983496], [4.239109, 1.413068, 11.988171], [4.21159, 1.359601, 19.905783], [1.376046, 4.249459, 4.033824], [1.412891, 4.238932, 11.988611], [1.444772, 4.243315, 20.083274], [4.215997, 4.2475, 3.986337], [4.238891, 4.239068, 11.988171], [4.228518, 4.226433, 19.954157], [-0.023431, 0.002382, 6.007972], [0.000508, 0.000347, 13.986457], [2.825328, 2.825854, 6.012205], [2.825492, 2.826347, 13.986457], [2.94324, 2.720179, 21.893031], [-0.000324, 0.068126, 0.128228], [0.0, 0.0, 7.992261], [0.001545, -0.115741, 15.973877], [2.826, 2.826, 7.992261], [2.820552, 2.711181, 15.977021], [0.119765, 0.00414, 4.070081], [0.0, 0.0, 11.988391], [-0.006185, 0.097647, 19.972667], [2.944128, 2.829729, 3.93746], [2.826, 2.826, 11.988391], [2.837847, 2.923212, 19.97898], [2.860976, 5.654243, 2.011884], [2.825328, 5.651693, 9.990326], [2.824035, 5.644947, 17.956137], [0.031507, 2.854786, 1.97698], [0.000672, 2.825693, 9.990326], [-0.001276, 2.821546, 17.971459], [2.857885, 0.001466, 6.01001], [2.826672, 0.000307, 13.986457], [5.673835, 2.827734, 6.010368], [5.651328, 2.826307, 13.986457], [5.664909, 2.859833, 22.070935], [1.423985, 1.430374, 23.829565], [1.213494, 1.616241, 31.141346], [1.182658, 1.639689, 38.76662], [4.12391, 1.305068, 24.033245], [4.04047, 1.209884, 31.769107], [4.008979, 1.199418, 39.32283], [4.251832, 1.376143, 0.03872], [1.572771, 4.406357, 23.681169], [1.61153, 4.442116, 31.158058], [1.594274, 4.440479, 38.753116], [4.192215, 4.296946, 23.984291], [4.438506, 4.035759, 31.78582], [4.406972, 4.065226, 39.368831], [4.272299, 4.235468, -0.003838], [0.315373, 0.169043, 25.801545], [0.426697, 0.172936, 33.360556], [0.3865, 0.18825, 40.923081], [2.440494, 2.917381, 25.809131], [2.344874, 2.912198, 33.360556], [2.372012, 2.89216, 40.936608], [1.122378, 1.678037, 27.858782], [1.213494, 1.616241, 35.579765], [1.112401, 1.690319, 43.046351], [3.964519, 1.159568, 27.437488], [4.04047, 1.209884, 34.952004], [3.961126, 1.130126, 42.632422], [1.624644, 4.474639, 27.963416], [1.61153, 4.442116, 35.563053], [1.69687, 4.521943, 43.054613], [4.479821, 4.014872, 27.422294], [4.438506, 4.035759, 34.935292], [4.51858, 3.961875, 42.647657], [5.472296, 5.674204, 21.897454], [5.236488, 5.483364, 29.584199], [5.225303, 5.479064, 37.154502], [5.373133, 5.482594, 44.686516], [3.286918, 2.739741, 29.574669], [3.307126, 2.739802, 37.154502], [3.178888, 2.773644, 44.717895], [0.024553, -0.072871, 23.859611], [0.0, 0.0, 31.463583], [-0.024933, -0.009407, 39.031692], [2.860645, 2.837095, 23.878993], [2.826, 2.826, 31.463583], [2.865223, 2.832716, 39.039061], [2.813323, 2.878309, 0.077255], [-0.048678, -0.02368, 27.687674], [0.0, 0.0, 35.257529], [0.038333, 0.015058, 42.813947], [2.915296, 2.864005, 27.680001], [2.826, 2.826, 35.257529], [2.757275, 2.785431, 42.842619], [2.863171, 5.509979, 25.733144], [2.861019, 5.439152, 33.360556], [2.885888, 5.431457, 40.95741], [5.879675, 2.429856, 25.784145], [5.614885, 2.540327, 33.360556], [5.745234, 2.501421, 40.918619], [2.863249, 0.102495, 22.179892], [2.785954, 0.219915, 29.562473], [2.790981, 0.212848, 37.154502], [2.829482, 0.105272, 44.80546], [0.026487, 3.14086, 29.538868], [0.037115, 3.111673, 37.154502], [-0.228744, 3.148141, 44.654726]]}}, "run_times": ["r²SCAN relaxation of a strained layer in the DFT code, 4 runs (20 atoms): 16 to 131 s each on 16 vCPUs (AMD EPYC, Intel Xeon).", "r²SCAN bands and permittivity of a strained layer in the DFT code, 2 runs (20 atoms): 70 to 78 s each on 16 vCPUs (AMD EPYC, Intel Xeon).", "r²SCAN, HSE06, dielectric-dependent hybrid and spin–orbit levels of a strained layer in the DFT code, 2 runs (20 atoms): 92 to 139 s each on 16 vCPUs (AMD EPYC).", "r²SCAN relaxation of the superlattice (120 atoms): 504 s on 16 vCPUs (Intel Xeon)."]}